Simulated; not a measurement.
{"formula": "KY(TeO3)2", "space_group": "Pnma", "property": "relaxed structure and ground state", "method": {"name": "PBE+D3", "program": "dft", "in_general": "The crystal is relaxed with density functional theory in a plane-wave PAW code, using PBE+D3, with spin. That is PBE, a GGA functional, with the D3(BJ) correction for dispersion forces. DFT starts from a learned potential's guess (PET-MAD or PET-OMat) where that lies near the starting structure, and from the starting structure too where the guess goes far. A few collinear magnetic orders are tried wherever a moment survives, and the relaxation keeps the starting symmetry unless such an order lowers it. All this is at 0 K, for perfectly ordered crystals, without zero-point energy, spin–orbit coupling or a Hubbard U."}, "values": {"volume_Å3_per_atom": 17.37, "density_g_per_cm3": 4.58, "formation_energy_eV_per_atom": -1.933, "band_gap_eV": 2.96, "least_direct_gap_eV": 2.96, "magnetic_order": "none"}, "structure": {"cell": {"a": 13.47, "b": 6.054, "c": 8.522}, "sites": [["K", "4c", 0.1321, 0.25, 0.0068], ["Y", "4c", 0.4115, 0.25, 0.7839], ["Te", "4c", 0.1939, 0.25, 0.5021], ["Te", "4c", 0.4164, 0.25, 0.2216], ["O", "4c", 0.3316, 0.25, 0.5493], ["O", "4c", 0.4807, 0.25, 0.024], ["O", "8d", 0.0143, 0.511, 0.8106], ["O", "8d", 0.1996, 0.0103, 0.3614]], "relaxed_in": "PBE+D3", "starting_structure": "a measured one from the Crystallography Open Database", "before_relaxation": {"space_group": "Pnma", "cell": {"a": 13.563, "b": 5.991, "c": 8.56}, "sites": [["K", "4c", 0.1296, 0.25, 0.0043], ["Y", "4c", 0.409, 0.25, 0.7878], ["Te", "4c", 0.197, 0.25, 0.5042], ["Te", "4c", 0.4202, 0.25, 0.2213], ["O", "4c", 0.3311, 0.25, 0.5528], ["O", "4c", 0.4783, 0.25, 0.0248], ["O", "8d", 0.0104, 0.5127, 0.8066], ["O", "8d", 0.2007, 0.0116, 0.3676]]}}, "measured": ["Measured at 298 K: a = 13.563 Å, b = 5.991 Å and c = 8.560 Å (Kim et al., Inorganic Chemistry, 2014; COD 4341954). The relaxed volume is 0.1% smaller. In the measured cell, the relaxed fractional coordinates put every atom within 0.07 Å of its measured place."], "notes_on_the_results": {"notes": ["Relaxed KY(TeO₃)₂: space group Pnma, 40 atoms in the primitive cell, 17.37 Å³ per atom, 4.58 g/cm³", "Neighbours: K has 10 O (8 at 2.79 to 3.09 and 2 at 3.47 Å) [1 more O at 4.08 Å]. Y has 6 O (3 at 2.25 and 3 at 2.27 Å) [YO₆ octahedron, angles 87 to 94°]. Te1 and Te2 have 3 O at 1.88 to 1.90 Å [TeO₃ trigonal pyramid]. O1 and O3 have 1 Te at 1.88 to 1.90 Å, 1 Y at 2.25 to 2.27 Å and 2 K at 2.79 to 3.09 Å. O2 has 1 Te at 1.89 Å and 1 Y at 2.25 Å. O4 has 1 Te at 1.88 Å, 1 Y at 2.27 Å and 2 K at 3.03 and 3.47 Å. The shortest K–Te distance is 3.71 Å and K–Y 3.87 Å.", "Formation energy: −1.933 eV per atom, from bcc K (space group Im-3m), hcp Y (space group P6_3/mmc), trigonal Te (space group P3_121) and O₂ molecules.", "Magnetism: no moments survive from a start with parallel spins.", "Band gap (PBE+D3): 2.96 eV, direct, at Γ."]}, "run_times": {"this_calculation": ["The learned potential PET-MAD, first guess at the structure, which DFT may not use (40 atoms): 13 s on 4 vCPUs (AMD EPYC).", "PBE+D3 single point (40 atoms, 18 k-points, spin-polarised): 40 s on 4 vCPUs (AMD EPYC).", "PBE+D3 single point (40 atoms, 60 k-points): 15 s on 16 vCPUs (AMD EPYC).", "PBE+D3 relaxation (40 atoms, 18 k-points, 6 steps): 10 s on 16 vCPUs (AMD EPYC).", "PBE+D3 single point with band energies (40 atoms, 18 k-points, bands at 80 k-points): 26 s on 16 vCPUs (AMD EPYC).", "PBE+D3 single point with band energies (40 atoms, 18 k-points, bands at 7 k-points): 32 s on 4 vCPUs (AMD EPYC).", "s-dftd3, D3 dispersion energies at several volumes (40 atoms): 1 s on 4 vCPUs (Intel Xeon).", "Together these used 19 vCPU-minutes."]}}